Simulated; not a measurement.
{"formula": "Li2Mn3SbO8", "space_group": "P-1", "property": "relaxed structure and formation energy", "method": {"name": "r²SCAN+U (U = 1.7 eV on Mn)", "program": "dft", "known_error": "On oxides and halides with a U in our tests, it missed measured formation enthalpies by 0.03 eV per atom and volumes by 1% on average. Its competing phases and elements may have used any of our builds. Put on one zero, their energies agreed within 0.13 meV per atom in nine of ten, but about one magnetic run in fifty ended in another state."}, "notes": ["The values with spin–orbit coupling rest on a further run, with no atom moved and the spins started along c. All the others leave it out.", "The hull is built from a list of measured and predicted phases of these elements, in the same method. Most of those were relaxed by a learned potential and then loosely by DFT, which in a few left the potential's cell as it was.", "The energies of the metals with a U, and of O₂, F₂ and Cl₂, each have a shift that is fitted to measured formation enthalpies.", "A label such as Li1 counts that element's sites, in the structure's order.", "The formation energy is relative to bcc Li, Mn's fitted energy, rhombohedral Sb and O₂'s fitted energy.", "In our tests on oxides, the gap in r²SCAN with a U missed measured ones by 0.5 eV on average, and was about as often too wide as too narrow.", "r²SCAN+U can choose the wrong magnetic order, or give one to a crystal that really has none."], "caution": "Some of these results are doubtful; see the notes after them.", "values": {"formation_energy_eV_per_atom": -2.024, "energy_above_hull_meV_per_atom": 24, "band_gap_eV": 1.13, "gap_is_direct": false, "least_direct_gap_eV": 1.3, "density_g_per_cm3": 4.61, "volume_Å3_per_atom": 11.01, "magnetic_order": "ferrimagnetic", "kind_of_order_is_decided_in_this_method": false, "net_moment_μB_per_formula_unit": 4.0, "formation_energy_with_spin_orbit_eV_per_atom": -2.021, "band_gap_with_spin_orbit_eV": 1.13, "dimensions_of_bonding": 3, "is_polar": false, "nearest_neighbours_Å": {"Li–O": 1.91, "Mn–O": 1.91, "Sb–O": 1.94}, "neighbours": {"Li1 and Li2": "4 O at 1.91 to 2.12 Å [LiO₄ tetrahedron, angles 102 to 115°]", "Mn1, Mn3 and Mn5": "6 O at 1.91 to 2.29 Å [MnO₆ octahedron, uneven bonds, angles 78 to 100°]", "Mn2 and Mn4": "6 O (4 at 1.94 to 1.96 and 2 at 2.22 to 2.25 Å) [MnO₆ octahedron, uneven bonds, angles 80 to 100°]", "Sb1 and Sb2": "6 O at 1.94 to 2.04 Å [SbO₆ octahedron, angles 85 to 95°]", "O1 and O2": "3 Mn at 1.91 to 2.00 Å and 1 Li at 2.10 to 2.12 Å", "O3, O4, O6 and O7": "2 Mn (1 at 1.93 to 1.96 and 1 at 2.18 to 2.29 Å), 1 Li at 1.99 to 2.03 Å and 1 Sb at 1.99 to 2.01 Å", "O5 and O8": "2 Mn at 1.98 to 2.18 Å, 1 Sb at 1.94 to 2.04 Å and 1 Li at 1.91 to 2.09 Å"}, "shortest_distances_of_other_pairs_Å": {"Mn–Mn": 2.92, "Mn–Sb": 3.03, "Li–Sb": 3.42, "Li–Mn": 3.45, "Li–Li": 3.52}, "lowest_mixture_of_other_formulas": [{"formula": "Mn3O4", "space_group": "I4_1/amd", "share_of_atoms": 0.367, "formation_energy_eV_per_atom": -2.061}, {"formula": "LiSbO3", "space_group": "Pnna", "share_of_atoms": 0.357, "formation_energy_eV_per_atom": -1.942, "structure_is_from": "the Materials Project"}, {"formula": "Li2MnO3", "space_group": "C2/m", "share_of_atoms": 0.143, "formation_energy_eV_per_atom": -2.198, "structure_is_from": "the Materials Project"}, {"formula": "Li5Mn7O16", "space_group": "Pnnm", "share_of_atoms": 0.133, "formation_energy_eV_per_atom": -2.078, "structure_is_from": "the Materials Project"}], "energy_above_that_mixture_meV_per_atom": 16}, "structure": {"cell": {"a": 6.059, "b": 5.927, "c": 10.351, "alpha": 88.36, "beta": 72.46, "gamma": 61.46}, "sites": [["Li", "2i", 0.3979, 0.0421, 0.6837], ["Li", "2i", 0.3954, 0.5545, 0.1866], ["Mn", "1a", 0, 0, 0], ["Mn", "1b", 0, 0, 0.5], ["Mn", "1c", 0, 0.5, 0], ["Mn", "1g", 0, 0.5, 0.5], ["Mn", "2i", -0.0021, 0.2531, 0.2478], ["Sb", "1d", 0.5, 0, 0], ["Sb", "1h", 0.5, 0.5, 0.5], ["O", "2i", 0.1875, 0.6537, 0.8859], ["O", "2i", 0.1801, 0.1701, 0.3842], ["O", "2i", 0.2605, 0.8265, 0.6316], ["O", "2i", 0.2494, 0.1059, 0.891], ["O", "2i", 0.2409, 0.3519, 0.1174], ["O", "2i", 0.2556, 0.3717, 0.6003], ["O", "2i", 0.2569, 0.6625, 0.3902], ["O", "2i", 0.2721, 0.8805, 0.1182]], "relaxed_in": "r²SCAN+U (U = 1.7 eV on Mn)", "before_relaxation": {"source": "a calculated one from the Materials Project", "space_group": "P-1", "cell": {"a": 6.097, "b": 6.098, "c": 10.346, "alpha": 87.87, "beta": 73.49, "gamma": 61.22}, "sites": [["Li", "2i", 0.3915, 0.0481, 0.682], ["Li", "2i", 0.4034, 0.5472, 0.1832], ["Mn", "1a", 0, 0, 0], ["Mn", "1b", 0, 0, 0.5], ["Mn", "1c", 0, 0.5, 0], ["Mn", "1g", 0, 0.5, 0.5], ["Mn", "2i", 0.0053, 0.2472, 0.2503], ["Sb", "1d", 0.5, 0, 0], ["Sb", "1h", 0.5, 0.5, 0.5], ["O", "2i", 0.1849, 0.6578, 0.8841], ["O", "2i", 0.1892, 0.1587, 0.3881], ["O", "2i", 0.2437, 0.845, 0.6177], ["O", "2i", 0.2461, 0.1047, 0.8888], ["O", "2i", 0.2462, 0.3493, 0.1135], ["O", "2i", 0.2456, 0.3864, 0.6086], ["O", "2i", 0.2721, 0.6246, 0.3816], ["O", "2i", 0.2722, 0.8842, 0.1208]]}}, "notes_on_the_results": {"notes": ["DFT reaches this structure both by itself and after a learned potential has taken the relaxation's first steps. No distortion of lower symmetry was looked for, except any that an order of spins or orbitals brings, so the crystal may be unstable against one.", "Through its 4 O, each Li shares corners with 9 Mn and 3 Sb. Through its 6 O, each Mn shares edges with 4 Mn and 2 Sb, and corners with 6 Li. Through its 6 O, each Sb shares edges with 6 Mn, and corners with 6 Li.", "The crystal lies 24 meV per atom above another structure of this formula, one from the Materials Project in space group P31c. That structure has a formation energy of −2.049 eV per atom and 10.5 Å³ per atom, and is listed with 28 atoms in its primitive cell. On its own mesh of k-points, that structure's gap is 1.3 eV in r²SCAN+U (a full calculation may find another magnetic order, and a gap that differs by about 1 eV).", "The magnetic order is undecided, since the lowest states are too close to rank with confidence.", "Occupations of the d shells' natural orbitals, out of 1 for each spin, with U = 1.7 eV on Mn: Mn1, majority 1.00, 0.99 × 2, 0.98, 0.47 and minority 0.24, 0.17, 0.08, 0.06, 0.04; Mn2, majority 1.00 × 2, 0.99, 0.98, 0.46 and minority 0.26, 0.15, 0.09, 0.06, 0.05; Mn3, majority 1.00 × 3, 0.99, 0.46 and minority 0.25, 0.16, 0.09, 0.08, 0.04; Mn4, majority 1.00 × 2, 0.99, 0.98, 0.47 and minority 0.26, 0.15, 0.08, 0.07, 0.04. Other sites are left out.", "The electrons with a U may settle in several states, and this is the lowest that a search found in this cell.", "The band gap is indirect, from the zone-boundary point k = (0, 0.5, −0.5) to a point near k = (0.57, 0.48, 0.32). Both edges of the gap belong to the majority spin. The least direct gap within one spin lies at a point near k = (0.21, 0.49, −0.37). Here k is in the reciprocal axes of the conventional cell."]}, "run_times": {"relaxation_and_ground_state": ["The learned potential PET-OMat, first guess at the structure, which DFT may not use (28 atoms): 12 s on 4 vCPUs (AMD EPYC).", "r²SCAN+U single point, 48 runs (spin-polarised): from 6 s (28 atoms, 32 k-points, light settings) to 48 s (28 atoms, 126 k-points) on 16 vCPUs, summing to 15 min.", "r²SCAN+U search for the lowest filling of the orbitals, 3 runs (28 atoms, 12 k-points, spin-polarised, light settings): 34 s to 2.0 min each on 4 vCPUs (Intel Xeon), summing to 4.0 min.", "r²SCAN+U relaxation, 4 runs (spin-polarised): from 24 s (28 atoms, 75 k-points, 8 steps) to 74 s (56 atoms, 16 k-points, 8 steps) on 16 vCPUs, summing to 3.2 min.", "r²SCAN+U single point with band energies, 4 runs (28 atoms, spin-polarised): from 7 s (24 k-points, bands at 19 k-points) to 2.8 min (126 k-points, bands at 74 k-points) on 16 vCPUs, summing to 4.5 min.", "r²SCAN+U+SOC single point with band energies (28 atoms, 24 k-points, bands at 19 k-points): 21 s on 16 vCPUs (AMD EPYC).", "Together these used 6.5 vCPU-hours."]}}